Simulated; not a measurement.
{"formula": "Ti3WGa2", "space_group": "P4/mmm", "property": "magnetic moments under pressure", "method": {"name": "r²SCAN, from cells of slightly less and more volume with the shape and atoms relaxed, at 0 K", "program": "dft", "known_error": "In our tests of r²SCAN on three strongly magnetic metals, the net moment's fall with pressure was within 12% of the measured one in two of them, but three times too small in YFe₂, and in 29 crystals whose d ln m/d ln V was 1 or more, another meta-GGA found no magnetic order in half, and typically differed by a factor of two in the rest."}, "notes": ["The values leave out spin–orbit coupling.", "The remaining notes are on the crystal's structure and ground state.", "r²SCAN can give a metal moments that are too large, or that the real one lacks, and can choose the wrong order."], "caution": "The crystal's structure or ground state is in some doubt; see the notes after the results.", "values": {"log_moment_slope_with_log_volume": 2.63, "hydrostatic_bulk_modulus_GPa": 146}, "structure": {"cell": {"a": 3.242, "c": 9.009}, "sites": [["Ti", "1a", 0, 0, 0], ["Ti", "2g", 0, 0, 0.3365], ["W", "1d", 0.5, 0.5, 0.5], ["Ga", "2h", 0.5, 0.5, 0.1746]], "relaxed_in": "r²SCAN", "starting_structure": "a calculated one from the Alexandria database"}, "ground_state": {"method": "r²SCAN", "program": "dft", "energy_above_hull_meV_per_atom": 42, "magnetic_order": "ferromagnetic", "kind_of_order_is_decided_in_this_method": false}, "notes_on_the_results": {"notes": ["With 2% less and more volume (steps of 0.02 in ln V), and the shape and atoms relaxed, in the same magnetic order, the pressure changes by +3.05 and −2.80 GPa, which is a bulk modulus of 146 GPa. Each 1% of volume changes a by 0.30% and c by 0.39%.", "The integral of the spin density's size, which is 0.15 μB per atom, changes by −4.83% when squeezed and by +5.69% when stretched, so d ln m/d ln V is 2.63. The net moment changes by −0.010 and +0.011 μB per formula unit.", "The remaining notes are on the crystal's structure and ground state.", "The magnetic order is undecided, since the lowest states are too close to rank with confidence."]}, "run_times": {"this_property": ["r²SCAN relaxation in a fixed cell, 5 runs (6 atoms, 968 k-points, spin-polarised): from 7 s (2 steps) to 29 s (4 steps) on 16 vCPUs, summing to 75 s."]}}